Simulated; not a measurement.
{"formula": "YbB2", "space_group": "P6/mmm", "property": "relaxed structure and formation energy", "method": {"name": "r²SCAN", "program": "our DFT code", "known_error": "On alloys and other crystals with few anions or none in our tests, it missed measured formation enthalpies by 0.05 eV per atom and volumes by 1.5% on average."}, "notes": ["A learned potential took the relaxation's first steps, and DFT finished it. No distortion of lower symmetry was looked for, except any that an order of spins or orbitals brings, so the crystal may be unstable against one.", "The values with spin–orbit coupling rest on a further run, with no atom moved and the spins started along c. All the others leave it out. In our tests on six compounds, our DFT code and VASP differed by 0.01 eV per atom on average in the coupling's effect on the formation energy.", "The hull is built from a list of measured and predicted phases of these elements, in the same method. Most of those were relaxed by a learned potential and then loosely by DFT, which in a few left the potential's cell as it was.", "The states at the Fermi level are averaged over about 0.1 eV.", "The formation energy is relative to fcc Yb and α-rhombohedral B.", "Our list of phases has no other structure of this formula, so none was compared.", "r²SCAN binds trivalent Yb too weakly, by about 0.6 eV for each Yb atom beyond its usual error, and divalent YbCl₂ by 0.4, in our tests against measurement. It also puts Yb's filled 4f levels too high, which narrows the gap of a compound of divalent Yb or closes it."], "caution": "Some of these results are doubtful; see the notes after them.", "structure": {"cell": {"a": 3.237, "c": 3.822}, "sites": [["Yb", "1a", 0, 0, 0], ["B", "2d", "1/3", "2/3", 0.5]], "relaxed_in": "r²SCAN", "before_relaxation": {"source": "a measured one from the Crystallography Open Database", "space_group": "P6/mmm", "cell": {"a": 3.25, "c": 3.732}, "sites": [["Yb", "1a", 0, 0, 0], ["B", "2d", "1/3", "2/3", 0.5]]}}, "values": {"formation_energy_eV_per_atom": -0.494, "energy_above_hull_meV_per_atom": 16, "cohesive_energy_eV_per_atom": 5.3, "band_gap_eV": 0.0, "states_at_fermi_level_per_eV_per_atom": 1.57, "unenhanced_sommerfeld_coefficient_mJ_per_K2_per_mol_of_atoms": 3.71, "density_g_per_cm3": 9.32, "volume_Å3_per_atom": 11.56, "magnetic_order": "antiferromagnetic", "kind_of_order_is_decided_in_this_method": false, "net_moment_μB_per_formula_unit": 0.0, "formation_energy_with_spin_orbit_eV_per_atom": -0.544, "band_gap_with_spin_orbit_eV": 0.0, "states_at_fermi_level_with_spin_orbit_per_eV_per_atom": 2.02, "dimensions_of_bonding": 3, "is_polar": false, "nearest_neighbours_Å": {"B–B": 1.87, "Yb–B": 2.67}, "neighbours": {"Yb": "12 B at 2.67 Å and 6 Yb at 3.24 Å", "B": "3 B at 1.87 Å and 6 Yb at 2.67 Å"}, "lowest_mixture_of_other_formulas": [{"formula": "Yb2B5", "space_group": "P2_1/c", "share_of_atoms": 0.933, "formation_energy_eV_per_atom": -0.545, "structure_is_by_analogy": true}, {"formula": "Yb", "space_group": "Im-3m", "share_of_atoms": 0.067, "formation_energy_eV_per_atom": -0.024, "lies_below_the_elements_reference": true, "structure_is_from": "the Materials Project"}], "energy_above_that_mixture_meV_per_atom": 16}, "measured": ["Measured at an unlisted temperature: a = 3.250 Å and c = 3.732 Å (Comptes Rendus Hebdomadaires des Seances de l'Academie des Sciences, Serie C, Sciences Chimiques 279, 501, 1974; COD 1510855). The relaxed volume is 1.6% larger.", "The measured magnetic order is antiferromagnetic, down to 1.8 K, from a drop in susceptibility, on a sintered polycrystal (Avila et al., arXiv:cond-mat/0211288, 2002).", "The measured Néel temperature is 5.6 K, by susceptibility, heat capacity and resistance, on sintered polycrystals (Avila et al., arXiv:cond-mat/0211288, 2002).", "The measured effective moment of the f ion is 4.5 μB, from the high-temperature magnetic susceptibility, on a polycrystal (Avila et al., arXiv:cond-mat/0211288, 2002).", "A real order can be non-collinear, or repeat over a longer distance than any of the few arrangements that are calculated.", "Measured: density 9.47 g/cm³ (hexagonal, theoretical (X-ray) density).", "Measured: density 9.47 g/cm³ (hexagonal, theoretical density).", "Measured: volume 11.38 Å³/atom (diffraction)."], "notes_on_the_results": {"notes": ["The relaxed crystal is itself among the listed phases, one from the Materials Project, and the Materials Project or the COD lists a sample in its space group.", "The magnetic order is undecided, since the lowest states are too close to rank with confidence. DFT often gives a metal weak moments that the real one lacks, so this one's may not be real.", "Spin–orbit coupling's change in the states at the Fermi level is so large that it may come from a sharp peak in the density of states, and is then unreliable.", "Spin–orbit coupling takes its largest spin moment from 0.38 to 0.20 μB."]}, "run_times": {"relaxation_and_ground_state": ["Our DFT code, r²SCAN single point, 7 runs: from 3 s (3 atoms, 1,440 k-points, light settings) to 23 s (6 atoms, 720 k-points, spin-polarised, light settings) on 4 vCPUs (AMD EPYC), summing to 94 s.", "Our DFT code, r²SCAN single point (6 atoms, 3,672 k-points, spin-polarised): 73 s on 16 vCPUs (AMD EPYC).", "Our DFT code, r²SCAN relaxation (3 atoms, 1,210 k-points, spin-polarised, 6 steps): 42 s on 4 vCPUs (AMD EPYC).", "Our DFT code, r²SCAN relaxation, 2 runs (3 atoms, spin-polarised, 5 steps): 38 s (7,497 k-points) and 46 s (7,344 k-points) on 16 vCPUs (AMD EPYC).", "Our DFT code, r²SCAN single point with band energies (6 atoms, 3,672 k-points, bands at 492 k-points, spin-polarised): 66 s on 16 vCPUs (AMD EPYC).", "Our DFT code, r²SCAN single point with density of states (6 atoms, 320 k-points, 2,560-point k-mesh for the density of states, spin-polarised): 18 s on 16 vCPUs (AMD EPYC).", "Our DFT code, r²SCAN+SOC single point with density of states (6 atoms, 320 k-points, 2,560-point k-mesh for the density of states): 67 s on 16 vCPUs (AMD EPYC).", "Together these used 91 vCPU-minutes."]}}